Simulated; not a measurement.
{"formula": "Pu3Br3Cl4", "space_group": "I-43d", "property": "Bader charges", "method": {"name": "r²SCAN+U (U = 1 eV on Pu), with Bader's analysis of the density", "program": "our DFT code", "known_error": "In our tests on over 100 crystals, our DFT code's and VASP's mean charges of an element differed by 0.01 e in the median, and by about 0.3 e at most, in perchlorates, where our DFT code's match a calculation with all the electrons."}, "notes": ["A Bader charge is not an oxidation state: in a salt it's usually smaller, and in an alloy it also counts how the atoms share the space.", "Our own script averages the atoms' charges, and gives any maximum of the density on a bond between two like atoms of a non-metal or metalloid to those atoms.", "Electrons between the atoms, as in an electride, count as an atom's unless the density has a maximum there.", "The values leave out spin–orbit coupling.", "The remaining notes are on the crystal's structure and ground state.", "In our tests, r²SCAN+U put plutonium's dihalides, Pu₂Cl₅ and Pu₂Br₅ 40 to 110 meV per atom below mixtures of the metal and the trihalide. That is doubtful, since a study of the phase diagram of Pu and PuCl₃ found no lower chloride (Los Alamos report LADC-5728).", "The ground state's moments on plutonium are the spins alone, without the orbital moments that spin–orbit coupling brings. The real moments on plutonium, and their order, may be quite different, and in many such metals they vanish.", "r²SCAN+U can choose the wrong magnetic order, or give one to a crystal that really has none."], "caution": "The crystal's structure or ground state is in some doubt; see the notes after the results.", "structure": {"cell": {"a": 10.41}, "sites": [["Pu", "12a", 0.375, 0, 0.25], ["Br", "12b", 0.875, 0, 0.25], ["Cl", "16c", 0.1696, 0.1696, 0.1696]], "relaxed_in": "r²SCAN+U (U = 1 eV on Pu)", "starting_structure": "a calculated one from the Alexandria database"}, "values": {"mean_charges_e": {"Pu": 1.75, "Br": -0.72, "Cl": -0.77}, "mean_basin_volumes_Å3": {"Pu": 22.7, "Br": 33.5, "Cl": 28.4}}, "ground_state": {"method": "r²SCAN+U", "program": "our DFT code", "energy_above_hull_meV_per_atom": 0, "magnetic_order": "ferromagnetic"}, "notes_on_the_results": {"notes": ["The remaining notes are on the crystal's structure and ground state.", "An order of the f orbitals strains the crystal by up to 0.2% and shifts atoms by up to 0.02 Å, which is averaged out in the structure that is given.", "The crystal comes out as a metal with its U, which suits insulators: a U favours moments, and an order of charges or orbitals that would open a gap can be missed."]}, "run_times": {"this_property": ["Our DFT code, r²SCAN+U single point with Bader charges (20 atoms, 6×6×6 k-mesh, spin-polarised): 4.7 min on 16 vCPUs (Intel Xeon)."]}}